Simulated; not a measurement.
{"formula": "K2BaSrBr6", "space_group": "P2_1/c", "property": "relaxed structure and formation energy", "method": {"name": "r²SCAN+rVV10", "program": "dft"}, "notes": ["A learned potential took the relaxation's first steps, and DFT finished it. No distortion of lower symmetry was looked for, except any that an order of spins or orbitals brings, so the crystal may be unstable against one.", "The hull is built from a list of measured and predicted phases of these elements, in the same method. Most of those were relaxed by a learned potential and then loosely by DFT, which in a few left the potential's cell as it was.", "A label such as Br1 counts that element's sites, in the structure's order.", "The formation energy is relative to bcc K, bcc Ba, fcc Sr (ferromagnetic in r²SCAN+rVV10, unlike the real metal; the moments lower that metal by about 8 meV per Sr atom) and solid Br₂.", "Our list of phases has no other structure of this formula, so none was compared.", "The gap of a halide in r²SCAN+rVV10 is typically 25 to 35% too narrow, by our tests."], "structure": {"cell": {"a": 7.72, "b": 8.491, "c": 13.711, "beta": 123.82}, "sites": [["K", "4e", 0.2879, 0.0922, 0.7515], ["Ba", "2a", 0, 0, 0], ["Sr", "2d", 0.5, 0, 0.5], ["Br", "4e", 0.1092, 0.0621, 0.2583], ["Br", "4e", 0.2559, 0.6807, 0.0733], ["Br", "4e", 0.4082, 0.1937, 0.0757]], "relaxed_in": "r²SCAN+rVV10", "before_relaxation": {"source": "a calculated one from the Alexandria database", "space_group": "P2_1/c", "cell": {"a": 8.086, "b": 8.576, "c": 14.092, "beta": 124.64}, "sites": [["K", "4e", 0.2784, 0.0776, 0.7495], ["Ba", "2a", 0, 0, 0], ["Sr", "2d", 0.5, 0, 0.5], ["Br", "4e", 0.1165, 0.0636, 0.2584], ["Br", "4e", 0.271, 0.6902, 0.0726], ["Br", "4e", 0.3938, 0.2032, 0.0771]]}}, "values": {"formation_energy_eV_per_atom": -2.236, "energy_above_hull_meV_per_atom": 58, "cohesive_energy_eV_per_atom": 3.73, "band_gap_eV": 5.1, "gap_is_direct": true, "least_direct_gap_eV": 5.1, "density_g_per_cm3": 3.48, "volume_Å3_per_atom": 37.33, "magnetic_order": "none", "dimensions_of_bonding": 3, "is_polar": false, "nearest_neighbours_Å": {"Sr–Br": 3.0, "Ba–Br": 3.17, "K–Br": 3.27}, "neighbours": {"K": "8 Br (6 at 3.27 to 3.53 and 2 at 4.09 to 4.15 Å) [1 more Br at 4.91 Å]", "Ba": "6 Br (4 at 3.17 and 2 at 3.19 Å) [BaBr₆ octahedron, angles 87 to 93°]", "Sr": "6 Br (2 at 3.00, 2 at 3.03 and 2 at 3.04 Å) [SrBr₆ octahedron, angles 87 to 93°]", "Br1": "1 Sr at 3.04 Å, 1 Ba at 3.19 Å and 2 K at 3.27 Å", "Br2": "1 Sr at 3.00 Å, 1 Ba at 3.17 Å and 2 K at 3.27 and 3.53 Å", "Br3": "1 Sr at 3.03 Å, 1 Ba at 3.17 Å and 3 K (1 at 3.29, 1 at 3.53 and 1 at 4.09 Å)"}, "lowest_mixture_of_other_formulas": [{"formula": "KSr2Br5", "space_group": "P2_1/c", "share_of_atoms": 0.4, "formation_energy_eV_per_atom": -2.334, "structure_is_from": "the Materials Project"}, {"formula": "BaBr2", "space_group": "Pnma", "share_of_atoms": 0.3, "formation_energy_eV_per_atom": -2.556, "structure_is_from": "the Materials Project"}, {"formula": "KBr", "space_group": "Fm-3m", "share_of_atoms": 0.3, "formation_energy_eV_per_atom": -1.979, "structure_is_from": "the Materials Project"}], "energy_above_that_mixture_meV_per_atom": 58}, "notes_on_the_results": {"notes": ["Through its 6 Br, Ba shares corners with 6 Sr. Through its 6 Br, Sr shares corners with 6 Ba. That count leaves out K.", "No moments survive from a start with parallel spins.", "The band gap is direct, at Γ."], "on_the_method": {"known_error": "On compounds with a large volume per atom in our tests, it missed measured formation enthalpies by 0.06 eV per atom and volumes by 1.7% on average. Its competing phases and elements may have used any of our builds. Put on one zero, their energies agreed within 0.13 meV per atom in nine of ten, but about one magnetic run in fifty ended in another state."}}, "run_times": {"relaxation_and_ground_state": ["The learned potential PET-MAD, first guess at the structure, which DFT may not use (20 atoms): 13 s on 4 vCPUs (AMD EPYC).", "r²SCAN+rVV10 single point (20 atoms, 12 k-points, spin-polarised): 9 s on 16 vCPUs (Intel Xeon).", "r²SCAN+rVV10 relaxation, 2 runs (20 atoms): 16 s (12 k-points, 6 steps) and 30 s (60 k-points, 2 steps) on 16 vCPUs (Intel Xeon).", "r²SCAN+rVV10 single point with band energies, 2 runs (20 atoms, 18 k-points): 15 s (bands at 5 k-points) and 43 s (bands at 55 k-points) on 16 vCPUs (Intel Xeon).", "Together these used 31 vCPU-minutes."]}}